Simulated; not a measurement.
{"formula": "VS2", "space_group": "P-3m1", "property": "Bader charges", "method": {"name": "r²SCAN+rVV10, with Bader's analysis of the density", "program": "our DFT code", "known_error": "In our tests on over 100 crystals, our DFT code's and VASP's mean charges of an element differed by 0.01 e in the median, and by about 0.3 e at most, in perchlorates, where our DFT code's match a calculation with all the electrons."}, "notes": ["A Bader charge is not an oxidation state: in a salt it's usually smaller, and in an alloy it also counts how the atoms share the space.", "Our own script averages the atoms' charges, and gives any maximum of the density on a bond between two like atoms of a non-metal or metalloid to those atoms.", "Electrons between the atoms, as in an electride, count as an atom's unless the density has a maximum there.", "The remaining notes are on the crystal's structure and ground state.", "A real form can lie above another if it is made at high pressure or temperature. DFT can also misrank two forms, as r²SCAN puts rutile above anatase, and hcp Co above bcc.", "r²SCAN+rVV10 can give a metal moments that are too large, or that the real one lacks, and can choose the wrong order."], "caution": "The crystal's structure or ground state is in some doubt; see the notes after the results.", "structure": {"cell": {"a": 3.257, "c": 5.746}, "sites": [["V", "1a", 0, 0, 0], ["S", "2d", "1/3", "2/3", 0.2472]], "relaxed_in": "r²SCAN+rVV10", "starting_structure": "a calculated one from the Materials Project"}, "values": {"mean_charges_e": {"V": 1.58, "S": -0.79}, "mean_basin_volumes_Å3": {"V": 8.6, "S": 22.1}}, "ground_state": {"method": "r²SCAN+rVV10", "program": "our DFT code", "energy_above_hull_meV_per_atom": 27, "magnetic_order": "ferromagnetic", "kind_of_order_is_decided_in_this_method": false}, "notes_on_the_results": {"notes": ["The remaining notes are on the crystal's structure and ground state.", "Another structure of this formula, one from the Materials Project in space group P6_3/mmc, lies 13 meV per atom below the crystal.", "The magnetic order is undecided, since the lowest states are too close to rank with confidence.", "The V ions lie on a symmetry axis and, by a rough count from the net moment, may have their d level partly filled, and no run started from a Jahn–Teller distortion that alternates from ion to ion. So r²SCAN+rVV10 could have missed a gap that needs such a distortion, or an order of the orbitals or charges.", "The ground state's bands, in r²SCAN+rVV10, touch or overlap only slightly, and that functional can close a real gap."]}, "run_times": {"this_property": ["Our DFT code, r²SCAN+rVV10 single point with Bader charges (3 atoms, 4,800 k-points, spin-polarised): 9 s on 16 vCPUs (AMD EPYC)."]}}